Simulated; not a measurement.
{"formula": "Rb3Ca2I2Cl5", "space_group": "I4/mmm", "property": "band gap", "method": {"name": "HSE06, without phonons or spin–orbit coupling, but for the values that name the coupling", "program": "dft"}, "notes": ["The change that spin–orbit coupling makes to the gap is from HSE06 made self-consistent with it."], "structure": {"cell": {"a": 5.332, "c": 28.798}, "sites": [["Rb", "2a", 0, 0, 0], ["Rb", "4e", 0, 0, 0.1732], ["Ca", "4e", 0, 0, 0.407], ["I", "4e", 0, 0, 0.3], ["Cl", "2b", 0, 0, 0.5], ["Cl", "8g", 0, 0.5, 0.0897]], "relaxed_in": "r²SCAN+rVV10", "starting_structure": "a guess, made by putting other elements into another crystal's structure, and relaxing or resizing it with learned potentials"}, "values": {"band_gap_eV": 5.27, "gap_type": "direct", "valence_top_at": "Γ", "conduction_bottom_at": "Γ", "least_direct_gap_eV": 5.27, "band_gap_with_spin_orbit_eV": 4.94, "least_direct_gap_with_spin_orbit_eV": 4.94}, "ground_state": {"method": "r²SCAN+rVV10", "program": "dft", "energy_above_hull_meV_per_atom": 7, "band_gap_eV": 4.8, "band_gap_with_spin_orbit_eV": 4.5, "magnetic_order": "none"}, "notes_on_the_results": {"on_the_method": {"known_error": "In our tests on ten ionic halides to which it gave 4 to 6 eV, HSE06 was 1.1 to 2.6 eV narrower than the measured band gap."}}, "run_times": {"this_property": ["HSE06 single point with band energies (12 atoms, 25 k-points, bands at 4 k-points): 14 s on 16 vCPUs (AMD EPYC).", "HSE06 single point (12 atoms, 25 k-points): 12 s on 16 vCPUs (Intel Xeon).", "HSE06+SOC single point (12 atoms, 25 k-points): 78 s on 16 vCPUs (Intel Xeon).", "Together these used 28 vCPU-minutes."]}}